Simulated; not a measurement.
{"formula": "Ba2InAlO5", "space_group": "P6_3/mmc", "property": "elastic stiffness", "method": {"name": "r²SCAN, from the stresses under small strains with the atoms relaxed, at 0 K", "program": "dft", "known_error": "In our tests of r²SCAN on semiconductors and insulators without moments, the bulk modulus was typically 6% from the measured one (167 crystals), and the shear modulus 4%, mostly too high (57)."}, "notes": ["The remaining notes are on the crystal's structure and ground state.", "A real form can lie above another if it is made at high pressure or temperature. DFT can also misrank two forms, as r²SCAN puts rutile above anatase, and hcp Co above bcc.", "The gap of an oxide of Zn, Cd, In or tetravalent Sn in r²SCAN is often half the real one."], "caution": "Some of these results are doubtful; see the notes after them.", "values": {"bulk_modulus_GPa": null, "shear_modulus_GPa": null, "young_modulus_GPa": null, "poisson_ratio": null, "elastically_stable": null, "elastic_constants_GPa": null, "density_g_per_cm3": 5.61}, "structure": {"cell": {"a": 5.86, "c": 19.765}, "sites": [["Ba", "2a", 0, 0, 0], ["Ba", "2c", "1/3", "2/3", 0.25], ["Ba", "4f", "1/3", "2/3", 0.6057], ["In", "4f", "1/3", "2/3", 0.0667], ["Al", "4e", 0, 0, 0.1631], ["O", "2b", 0, 0, 0.25], ["O", "6g", 0.5, 0, 0], ["O", "12k", 0.1633, 0.3266, 0.1338]], "relaxed_in": "r²SCAN", "starting_structure": "a measured one from the Crystallography Open Database"}, "ground_state": {"method": "r²SCAN", "program": "dft", "energy_above_hull_meV_per_atom": 18, "magnetic_order": "none"}, "notes_on_the_results": {"notes": ["A strain of about 1% moves atoms by up to 0.28 Å, too far for the stresses to be taken as linear in it, so there are no reliable elastic constants. The crystal is very soft along that motion, or unstable. Atoms of the site O1, counting that element's sites in the structure's order, move furthest, one of them roughly along [1−10], under the strain ε₁ = +0.2%, ε₂ = +0.8%, ε₄ = +0.7%, ε₅ = −1.3%, ε₆ = +0.9% (x along a and y in the plane of a and b).", "A linear fit to the stresses all the same gives, in GPa, C₁₁ = 181, C₁₂ = 68.0, C₁₃ = 57.6, C₃₃ = 230, C₄₄ = 42.8 (atoms relaxed under strains of about 1%, x along a and y in the plane of a and b). Hill's mean of those gives a bulk modulus of 106 GPa and a shear modulus of 54.3 GPa. These numbers may be far off, and don't count as results.", "The remaining notes are on the crystal's structure and ground state.", "The crystal lies 18 meV per atom above another structure of this formula, one built by analogy with a form of Ba₂InGaO₅, in space group Imma."]}, "run_times": {"this_property": ["r²SCAN relaxation in a fixed cell for the elastic constants, 4 runs (36 atoms, 50 k-points): from 52 s (5 steps) to 2.3 min (8 steps) on 4 vCPUs (AMD EPYC), summing to 6.1 min."]}}